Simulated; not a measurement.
{"formula": "MgH2", "space_group": "P4_2/mnm", "property": "lattice thermal conductivity", "of": {"temperature_K": 300}, "method": {"name": "the phonons' Boltzmann equation with three-phonon, four-phonon and isotope scattering, and wave-like tunnelling between branches, on forces from r²SCAN", "program": "The DFT code, phono3py 4.13 and FourPhonon 1.3, with our own scripts for the force constants", "known_error": "In our test of r²SCAN near 300 K on 44 crystals that are bonded in three dimensions, it lay typically 13% above single crystals' measured values and 50% above polycrystals', and one in ten was off by a factor of 2. None of those was a metal or a magnet, or held hydrogen."}, "notes": ["The conductivity is a mean over directions, for the perfect lattice as it is at 0 K, whether or not that survives to this temperature.", "The force constants were fitted to the forces in 108 randomly displaced supercells, with Born charges found by perturbation theory with r²SCAN.", "The strongest bonds set the cubic forces' share, which says little of a loosely held atom.", "The carriers' medians are weighted by the heat that each mode carries, and that of the free path needn't be the product of the other two. These medians follow whichever modes still carry the heat, so more scattering can raise them.", "Branches are counted from the lowest at each wavevector.", "The phonons' mesh has 2,057 wavevectors, and a listed mode's share of the heat is that of all its equivalent wavevectors together. The modes nearest Γ also stand for the longer waves that the mesh misses, so their shares, and those of the lowest frequencies, depend on the mesh.", "The grains' walls are taken to scatter every phonon. The values by axis within one grain have the bulk crystal's tunnelling.", "Hydrogen's zero-point motion is large, and its effect on the force constants is left out. In our test, r²SCAN gave LiH 1.5 times its measured conductivity, and NaH 3 times a pressed pellet's.", "Wavevectors q are in the reciprocal axes of the conventional cell.", "The remaining notes are on the crystal's structure and ground state.", "The gap in r²SCAN is typically 20 to 30% too narrow, by our tests."], "structure": {"cell": {"a": 4.485, "c": 2.996}, "sites": [["Mg", "2a", 0, 0, 0], ["H", "4f", 0.3047, 0.3047, 0]], "relaxed_in": "r²SCAN", "starting_structure": "a measured one from the Crystallography Open Database"}, "values": {"conductivity_W_per_m_K": 38, "conductivity_by_axis_W_per_m_K": {"a": 33, "b": 33, "c": 48}, "isotopically_pure_conductivity_W_per_m_K": 44, "conductivity_in_100_nm_grains_W_per_m_K": 24, "conductivity_by_axis_within_one_100_nm_grain_W_per_m_K": {"a": 20, "b": 20, "c": 30}, "frequency_below_which_heat_is_carried_in_100_nm_grains_cm-1": {"50%": 187, "90%": 497}, "percent_of_heat_by_the_lowest_three_branches_in_100_nm_grains": 60, "lattice_thermal_diffusivity_mm2_per_s": 20, "isochoric_heat_capacity_MJ_per_m3_K": 1.9, "heat_carriers": {"median_free_path_nm": 40, "median_speed_km_per_s": 4.8, "median_lifetime_ps": 8.4, "percent_of_heat_capacity_that_carries_half_the_heat": 5.5}, "frequency_below_which_heat_is_carried_cm-1": {"50%": 148, "90%": 320}, "percent_of_heat_by_frequency_cm-1": {"0 to 100": 28, "100 to 200": 39, "200 to 300": 21, "300 to 400": 3, "400 to 500": 1, "500 to 600": 3, "over 600": 3}, "percent_of_heat_by_branch": {"1": 23, "2": 18, "3": 29, "4": 10, "5": 8, "6": 3, "7 to 18": 8}, "modes_that_carry_the_most_heat": [{"branch": 3, "at": "q = (1/11, 0, 1/17)", "equivalent_wavevectors": 8, "frequency_cm-1": 81, "speed_km_per_s": 8.8, "lifetime_ps": 38, "percent_of_heat": 3.4}, {"branch": 3, "at": "q = (1/11, 0, 0)", "equivalent_wavevectors": 4, "frequency_cm-1": 49, "speed_km_per_s": 7.2, "lifetime_ps": 93, "percent_of_heat": 3.2}, {"branch": 3, "at": "q = (0, 0, 1/17)", "equivalent_wavevectors": 2, "frequency_cm-1": 63, "speed_km_per_s": 9.6, "lifetime_ps": 70, "percent_of_heat": 2.0}, {"branch": 1, "at": "q = (1/11, 0, 0)", "equivalent_wavevectors": 4, "frequency_cm-1": 35, "speed_km_per_s": 5.1, "lifetime_ps": 88, "percent_of_heat": 1.5}, {"branch": 1, "at": "q = (1/11, 0, 1/17)", "equivalent_wavevectors": 8, "frequency_cm-1": 46, "speed_km_per_s": 4.8, "lifetime_ps": 56, "percent_of_heat": 1.4}, {"branch": 3, "at": "q = (1/11, 1/11, 1/17)", "equivalent_wavevectors": 8, "frequency_cm-1": 101, "speed_km_per_s": 8.3, "lifetime_ps": 20, "percent_of_heat": 1.4}, {"branch": 3, "at": "q = (2/11, 0, 1/17)", "equivalent_wavevectors": 8, "frequency_cm-1": 116, "speed_km_per_s": 7.6, "lifetime_ps": 22, "percent_of_heat": 1.1}, {"branch": 3, "at": "q = (2/11, 1/11, 1/17)", "equivalent_wavevectors": 16, "frequency_cm-1": 135, "speed_km_per_s": 7.5, "lifetime_ps": 12, "percent_of_heat": 1.1}], "heat_capacity_weighted_anharmonic_linewidth_percent_of_frequency": 0.92, "cubic_forces_at_classical_thermal_displacements_percent_of_harmonic": 20, "four_phonon_percent_of_heat_carrying_phonons_scattering": 5, "tunnelling_percent_of_conductivity": 0}, "ground_state": {"method": "r²SCAN", "program": "dft", "energy_above_hull_meV_per_atom": 0, "magnetic_order": "none"}, "notes_on_the_results": {"notes": ["The conductivity would be 6% higher without four-phonon scattering, and 2% lower in the relaxation-time approximation.", "Our own correction for the longest sound waves, which phono3py's mesh samples poorly, gives 8% of the conductivity.", "By the fitted force constants, the lowest optical mode at Γ is 197 cm⁻¹, moving the atoms mostly along c, with 98% of its kinetic energy on Mg; and the lowest mode of the waves that double the cell, at M, is 113 cm⁻¹, moving the atoms mostly perpendicular to c, with 97% of its kinetic energy on Mg.", "A separate calculation of its harmonic spectrum, by frozen waves, found no imaginary mode at its own wavevectors."]}, "run_times": {"this_property": ["Drawing of randomly displaced supercells: 1 s on 4 vCPUs (AMD EPYC).", "r²SCAN single point, 110 runs: from 6 s (24 atoms, 18 k-points) to 16 s (18 atoms, 75 k-points) on 4 vCPUs (AMD EPYC), summing to 17 min.", "r²SCAN single point, 2 runs (30 atoms, 48 k-points): 7 s each on 16 vCPUs (AMD EPYC).", "r²SCAN DFPT permittivity and Born charges with their ground state (6 atoms, 144 k-points, further k-points of its own for the field's response): 8 s on 4 vCPUs (AMD EPYC).", "phono3py and FourPhonon, phonon Boltzmann transport with three-phonon scattering and randomly sampled four-phonon processes, after a fit of force constants to given forces (6 atoms, 2,057 three-phonon q-points): 3.6 min on 16 vCPUs (Intel Xeon).", "Together these used 2.2 vCPU-hours."]}}